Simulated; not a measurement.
{"formula": "IrVI6", "space_group": "P-31m", "property": "orbital make-up of the electronic states", "method": {"name": "r²SCAN+U+rVV10 (U = 1 eV on V), with Löwdin's projections of the states", "program": "our DFT code", "known_error": "In our tests on eleven compounds of Cr to Ni, VASP's U, which acts on other orbitals than our DFT code's, gave the d states 1 to 9 points more of the valence edge, in one made the lowest empty state another band's, and moved the d states' centre up by up to 0.4 eV and the anion's p down by up to 0.6 in the five where those were compared, while another choice of orbitals often changes a share by 10 to 60% of itself."}, "notes": ["Our DFT code projects the states on free atoms' orbitals, made orthogonal by Löwdin's method, and our own script averages over energy, so counts and shares are approximate.", "A shell's centre is the mean energy of the middle 80% of its filled states, over all its element's atoms, and its marks are the means around their 10% and 90% points. Its count includes its share of the bonds, so a formally empty shell has one too.", "Energies are from the valence-band top, and states are counted down to −12 eV, or −17 for V 3d and I 5p. A shell may have gaps between its marks, so its centre is a mean and needn't be a level. Weight in a distant band can pull a mark far out, and the centre too.", "The U lowers the filled states of the shell that it acts on and raises the empty ones, so these figures depend on its size.", "The shares of the highest filled and the lowest empty state are means over any states that are degenerate with them. Those within 0.3 eV can differ, since a flatter band nearby can outweigh that state.", "The rest of the states lies in shells that aren't named, such as most elements' outer s, or in no orbital, as between the atoms. Most metals' empty p shells aren't projected on, so their neighbours' counts and shares take in part of that weight.", "These states are calculated without spin–orbit coupling, which would split I 5p and Ir 5d.", "The remaining notes are on the crystal's structure and ground state.", "In our tests on five chlorides and bromides, the gap in r²SCAN with a U was up to 1.5 eV too narrow.", "r²SCAN+U+rVV10 can choose the wrong magnetic order, or give one to a crystal that really has none."], "caution": "The crystal's structure or ground state is in some doubt; see the notes after the results.", "structure": {"cell": {"a": 7.057, "c": 6.407}, "sites": [["Ir", "1a", 0, 0, 0], ["V", "1b", 0, 0, 0.5], ["I", "6k", 0.3119, 0, 0.2408]], "relaxed_in": "r²SCAN+U+rVV10 (U = 1 eV on V)", "starting_structure": "a calculated one, made by putting other elements into a structure from the Materials Project or the Crystallography Open Database and relaxing it with the learned potential PET-OMat"}, "values": {"filled_shells": {"Ir 5d": {"electrons_per_atom": 7.8, "centre_eV": -2.5, "lower_mark_eV": -4.3, "upper_mark_eV": -0.3}, "V 3d": {"electrons_per_atom": 3.6, "centre_eV": -1.9, "lower_mark_eV": -4.0, "upper_mark_eV": -0.5}, "I 5p": {"electrons_per_atom": 5.2, "centre_eV": -2.3, "lower_mark_eV": -4.4, "upper_mark_eV": -0.4}}, "shares_within_0.3_eV_of_the_valence_band_top_percent": {"I 5p": 65, "Ir 5d": 26, "V 3d": 8, "the rest": 1}, "shares_within_0.3_eV_of_the_conduction_band_bottom_percent": {"V 3d": 76, "I 5p": 16, "Ir 5d": 6, "the rest": 1}, "shares_of_the_highest_filled_state_percent": {"I 5p": 55, "Ir 5d": 29, "V 3d": 15, "the rest": 1}, "shares_of_the_lowest_empty_state_percent": {"V 3d": 80, "I 5p": 18, "the rest": 1}}, "ground_state": {"method": "r²SCAN+U+rVV10", "program": "our DFT code", "energy_above_hull_meV_per_atom": 34, "magnetic_order": "antiferromagnetic", "kind_of_order_is_decided_in_this_method": false}, "notes_on_the_results": {"notes": ["The remaining notes are on the crystal's structure and ground state.", "The magnetic order is undecided, since the lowest states are too close to rank with confidence.", "The gap depends on the order: in r²SCAN+U+rVV10 and on the same k-points, another state, with a net moment of 2.0 μB per formula unit, has a gap that is 0.10 eV narrower.", "The electrons with a U may settle in several states, and this is the lowest that a search found in this cell."]}, "run_times": {"this_property": ["Our DFT code, r²SCAN+U+rVV10 single point with density of states (16 atoms, 60 k-points, 360-point k-mesh for the density of states, spin-polarised): 1.9 min on 16 vCPUs (Intel Xeon)."]}}